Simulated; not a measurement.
{"formula": "Ba3ScHf2O9", "space_group": "P-3m1", "property": "plasma frequency and Fermi velocity", "method": {"name": "r²SCAN", "program": "The DFT code and BoltzTraP2 26.3.1", "known_error": "In our tests on 28 metals, its plasma frequencies missed the measured ones by 13% in the median and were mostly too high, most of all in the magnets Fe and FeSn, at 1.7 and 2.6 times the measured."}, "notes": ["BoltzTraP2 interpolated the bands from 2164 irreducible k-points. The sums over the Fermi surface are at 300 K, without spin–orbit coupling. The plasma frequency is Drude's, unscreened. All electrons are taken to have one mean free path λ, which isn't calculated. Correlations that make electrons heavier are left out.", "These are the figures of the magnetic order that is given, and can change much with that order.", "The remaining notes are on the crystal's structure and ground state.", "r²SCAN can give a metal moments that are too large, or that the real one lacks, and can choose the wrong order."], "caution": "The crystal's structure or ground state is in some doubt; see the notes after the results.", "values": {"plasma_frequency_eV": 1.43, "rms_fermi_velocity_1e5_m_per_s": 1.78, "resistivity_times_mean_free_path_1e-16_ohm_m2": 45.2, "lowest_plasma_frequency_eV": 1.24, "highest_plasma_frequency_eV": 1.51, "resistivity_times_mean_free_path_along_best_axis_1e-16_ohm_m2": 40.8, "resistivity_times_mean_free_path_along_worst_axis_1e-16_ohm_m2": 57.9, "spin_polarisation_of_current_percent": -100}, "structure": {"cell": {"a": 5.911, "c": 7.249}, "sites": [["Ba", "1a", 0, 0, 0], ["Ba", "2d", "1/3", "2/3", 0.3374], ["Sc", "1b", 0, 0, 0.5], ["Hf", "2d", "1/3", "2/3", 0.8321], ["O", "3e", 0.5, 0, 0], ["O", "6i", 0.1679, 0.8321, 0.6685]], "relaxed_in": "r²SCAN", "starting_structure": "a calculated one from the Alexandria database"}, "ground_state": {"method": "r²SCAN", "program": "dft", "energy_above_hull_meV_per_atom": 32, "magnetic_order": "ferromagnetic", "kind_of_order_is_decided_in_this_method": false}, "notes_on_the_results": {"notes": ["The plasma frequency is 1.51 eV in the ab plane and 1.24 along c, with a root mean square of 1.43.", "The resistivity times λ is 40.8 × 10⁻¹⁶ Ω m² in the ab plane and 57.9 along c, with a harmonic mean of 45.2.", "The mean plasma frequency is 0.06 eV for the majority spin and 1.43 eV for the minority spin, which add in squares. In these sums the two spins have 0.00 and 0.36 states per eV and atom. With one relaxation time, the current's spin polarisation is 100%, in favour of the minority spin.", "The remaining notes are on the crystal's structure and ground state.", "The magnetic order is undecided, since the lowest states are too close to rank with confidence.", "The ground state's Fermi level lies about 0.2 eV below a gap of about 4.3 eV, with 1 hole between them for every 15 atoms. The crystal's carriers and moments are those of holes in its anions' p bands. A functional without exact exchange spreads such holes too far, and so can a hybrid on the same symmetric structure. A real crystal would probably trap them, on single anions or in bonds between two, and not be a magnetic metal."]}, "run_times": {"this_property": ["r²SCAN single point with band energies, 13 runs (15 atoms, 525 k-points, spin-polarised): from 23 s (bands at 101 k-points) to 57 s (bands at 320 k-points) on 16 vCPUs (AMD EPYC), summing to 9.4 min.", "BoltzTraP2, band interpolation and Boltzmann transport, 5 runs (15 atoms, 16 bands): from 4 s (55 irreducible k-points) to 30 s (2,164 irreducible k-points) on 4 vCPUs (AMD EPYC), summing to 51 s.", "Together these used 2.6 vCPU-hours."]}}